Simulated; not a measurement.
{"formula": "As2Te3", "space_group": "C2/m", "property": "a dopant's or impurity's charge states, levels and formation energy", "of": {"defect": "interstitial Au"}, "series": ["Guests between the atoms in As2Te3 (C2/m)", "Au between the atoms in different crystals"], "results": {"r²SCAN+rVV10": {"method": {"name": "r²SCAN+rVV10 supercell at one k-point, searched from several starting structures in PBEsol, corrected for its size, and set against HSE06's band edges, with the energies of the states that are stable or nearly so from a larger supercell of 100 atoms at four k-points", "program": "VASP 6.6.1 for the supercells and the alignment of the band edges, and our DFT code for the host's permittivities, gap in HSE06 and competing phases, with our own scripts for the search, the relaxations and the size correction", "known_error": "As it's run here, against 10 measured levels of interstitials (all in Si or Ge), this method was 0.08 eV off on average, or 7% of the gap (18% at worst), where guessing mid-gap is 27% off. Any that it didn't find in the gap (2) count as at its edge. That passed our mark. As it's run here, against 33 measured levels of 4d and 5d metals on a site (21 in Si or Ge), this method was 0.18 eV off on average, or 14% of the gap (35% at worst), and mostly too high, where guessing mid-gap is 26% off. Any that it didn't find in the gap (5) count as at its edge. That passed our mark. For impurities of all sorts it missed our pass mark in Ge, since it lacked over a fifth of the levels and it often mistook the change from one guest to another: 29 levels were 24% of the gap off on average, and mostly too high. The tests of the method as it's run here weren't blind: the calculation, and our rules for which values count, were refined after results on those cases had been seen, though nothing was fitted to them. Formation energies were checked only for 8 interstitial 3d metals in Si, and were 0.43 eV (16%) from measured ones on average, and mostly too low.", "formation_energies": "They are VASP's, all raised by 0.02 eV, which is our DFT code's difference from it on single points at a charge of +1, each with its own elements. That is because VASP's PAW files here are lighter."}, "values": {"host_band_gap_in_HSE06_eV": 0.76, "stable_charges": null, "transition_levels": [{"charges": "+1/-1", "above_valence_band_eV": null, "below_conduction_band_eV": null}], "formation_energy_with_fermi_level_at_valence_band_top_eV": {"+4": 0.75, "+3": 0.55, "+2": 0.55, "+1": 0.42, "0": 1.18, "-1": null}, "formation_energy_with_fermi_level_in_mid_gap_eV": null, "growth_for_these_energies": {"chemical_potentials_from_elements_at_0_K_eV": {"Au": 0.0}}}, "bader_charges": {"method": "Bader's partition of r²SCAN+rVV10's density in our DFT code, on VASP's structures and spins, in units of e. They are usually much smaller than formal charges.", "by_the_cell's_charge": {"+1": {"guest": -0.28, "nearest_neighbours": [{"element": "As", "count": 1, "mean_charge": 0.16, "in_the_perfect_crystal": 0.23}, {"element": "Te", "count": 3, "mean_charge": -0.02, "in_the_perfect_crystal": -0.11}]}, "−1": {"guest": -0.32, "nearest_neighbours": [{"element": "As", "count": 1, "mean_charge": 0.03, "in_the_perfect_crystal": 0.08}, {"element": "Te", "count": 3, "mean_charge": -0.03, "in_the_perfect_crystal": -0.11}]}}}, "second_code": {"method": "Our DFT code repeated the stable states in r²SCAN+rVV10 as single points on VASP's structures and spins, with its own PAW files and its own energies of the elements. It then searched each for a lower electronic state, with the spin free and the atoms held. The structures, the band edges, any change in a larger supercell and any hydrogen-like estimate are taken from the first calculation, so those aren't checked.", "search_by_charge": {"+1": "It found no state more than 0.05 eV lower.", "−1": "It found no state more than 0.05 eV lower."}}}, "HSE06": {"method": {"name": "HSE06 supercell at one k-point, with the atoms relaxed from where r²SCAN+rVV10 left them after a search in PBEsol, and also from where the other hybrid did, and corrected for its size, with r²SCAN+rVV10's changes of energy in a larger supercell of 100 atoms at four k-points", "program": "Our DFT code, after the semilocal runs in VASP 6.6.1, with our own scripts for the search, the relaxations and the size correction", "known_error": "As it's run here, against 9 measured levels of interstitials (all in Si or Ge), this method was 0.13 eV off on average, or 12% of the gap (28% at worst), where guessing mid-gap is 26% off. Any that it didn't find in the gap (2) count as at its edge. That missed our pass mark, since it lacked over a fifth of the levels. It gave no value for 1 more. As it's run here, against 33 measured levels of 4d and 5d metals on a site (21 in Si or Ge), this method was 0.12 eV off on average, or 10% of the gap (32% at worst), and mostly too high, where guessing mid-gap is 26% off. Any that it didn't find in the gap (6) count as at its edge. That passed our mark. For impurities of all sorts it missed our pass mark in Ge, since it lacked over a fifth of the levels and it often mistook the change from one guest to another: 30 levels were 24% of the gap off on average, and mostly too high. The tests of the method as it's run here weren't blind: the calculation, and our rules for which values count, were refined after results on those cases had been seen, though nothing was fitted to them."}, "values": {"host_band_gap_eV": 0.73, "stable_charges": null, "transition_levels": [{"charges": "+1/-1", "above_valence_band_eV": null, "below_conduction_band_eV": null}]}}, "DD-RSH-CAM": {"method": {"name": "DD-RSH-CAM supercell at one k-point, with the atoms relaxed from where r²SCAN+rVV10 left them after a search in PBEsol, and also from where the other hybrid did, and corrected for its size, with r²SCAN+rVV10's changes of energy in a larger supercell of 100 atoms at four k-points", "program": "Our DFT code, after the semilocal runs in VASP 6.6.1, with our own scripts for the search, the relaxations and the size correction", "known_error": "As it's run here, against 9 measured levels of interstitials (all in Si or Ge), this method was 0.23 eV off on average, or 20% of the gap (54% at worst), and mostly too high, where guessing mid-gap is 26% off. Any that it didn't find in the gap (2) count as at its edge. That missed our pass mark, since it lacked over a fifth of the levels. It gave no value for 1 more. As it's run here, against 31 measured levels of 4d and 5d metals on a site (21 in Si or Ge), this method was 0.17 eV off on average, or 13% of the gap (32% at worst), and mostly too high, where guessing mid-gap is 25% off. Any that it didn't find in the gap (6) count as at its edge. That passed our mark. It gave no value for 2 more. For impurities of all sorts it missed our pass mark in Ge, since it lacked over a fifth of the levels and it often mistook the change from one guest to another: 30 levels were 23% of the gap off on average, and mostly too high. The tests of the method as it's run here weren't blind: the calculation, and our rules for which values count, were refined after results on those cases had been seen, though nothing was fitted to them."}, "values": {"host_band_gap_eV": 0.61, "stable_charges": null, "transition_levels": [{"charges": "+1/-1", "above_valence_band_eV": null, "below_conduction_band_eV": null}]}}}, "explaining_quantities": {"about": "These are for the first supercell, and the charges that came out stable, except those whose energy is only an estimate. Each functional relaxes from the last one's structure, and stops once it's predicted to gain under 8 meV more (16 in r²SCAN, after its first step), so distances may be a few hundredths of an Å off its own minimum, or still the last one's. One k-point can split bonds that should be equal, by as much as 6% for a soft centre in a narrow gap, and so a splitting of that size doesn't show a real distortion. A guest's move off its site may be false too. Orbitals are Kohn–Sham ones at the supercell's one k-point, which misses the band edges, and count from that functional's own valence-band top with no correction for the cell's charge, so they aren't transition levels. The nearest atoms needn't all be bonded.", "host_band_edges_on_r²SCAN+rVV10's_structure_with_the_mean_potentials_aligned": {"r²SCAN+rVV10": {"valence_band_top_eV": 0.0, "conduction_band_bottom_eV": 0.52}, "HSE06": {"valence_band_top_eV": -0.15, "conduction_band_bottom_eV": 0.61}}, "host_static_permittivity_in_r²SCAN_principal_values": [21.2, 119.8, 139.8], "r²SCAN+rVV10": {"moments_and_shares": "within VASP's atomic spheres", "by_charge": {"+1": {"is_settled": false, "nearest_atoms_Å": {"Te": [2.63, 2.67, 2.69]}, "largest_move_of_a_host_atom_Å": 0.8, "the_cell's_moment_μB": 0, "highest_filled_orbital": {"eV": -0.08, "percent_on_the_guest": 6}, "lowest_empty_orbital": {"eV": 0.61, "percent_on_the_guest": 2}}, "-1": {"is_settled": false, "nearest_atoms_Å": {"Te": [2.72, 2.77]}, "largest_move_of_a_host_atom_Å": 1.08, "the_cell's_moment_μB": 0, "highest_filled_orbital": {"eV": 0.09, "percent_on_the_guest": 7}, "lowest_empty_orbital": {"eV": 0.72, "percent_on_the_guest": 1}}}}, "HSE06": {"moments_and_shares": "Hirshfeld's and Voronoi's, in our DFT code", "by_charge": {"+1": {"is_settled": false, "nearest_atoms_Å": {"Te": [2.65, 2.67, 2.68]}, "largest_move_of_a_host_atom_Å": 0.79, "the_cell's_moment_μB": 0, "highest_filled_orbital": {"eV": -0.11, "percent_on_the_guest": 4}, "lowest_empty_orbital": {"eV": 0.91, "percent_on_the_guest": 1}}, "-1": {"is_settled": false, "nearest_atoms_Å": {"Te": [2.61, 2.72, 2.77]}, "largest_move_of_a_host_atom_Å": 1.11, "the_cell's_moment_μB": 0, "highest_filled_orbital": {"eV": 0.06, "percent_on_the_guest": 5}, "lowest_empty_orbital": {"eV": 0.99, "percent_on_the_guest": 0}}}}, "DD-RSH-CAM": {"moments_and_shares": "Hirshfeld's and Voronoi's, in our DFT code", "by_charge": {"+1": {"is_settled": false, "nearest_atoms_Å": {"Te": [2.67, 2.69, 2.71]}, "largest_move_of_a_host_atom_Å": 0.8, "the_cell's_moment_μB": 0, "highest_filled_orbital": {"eV": -0.11, "percent_on_the_guest": 3}, "lowest_empty_orbital": {"eV": 0.77, "percent_on_the_guest": 1}}, "-1": {"is_settled": false, "nearest_atoms_Å": {"Te": [2.63, 2.76, 2.8]}, "largest_move_of_a_host_atom_Å": 1.13, "the_cell's_moment_μB": 0, "highest_filled_orbital": {"eV": 0.04, "percent_on_the_guest": 4}, "lowest_empty_orbital": {"eV": 0.85, "percent_on_the_guest": 0}}}}}, "structure": {"host": {"relaxed_in": "r²SCAN+rVV10", "relaxed_by": "our DFT code", "cell": {"a": 14.613, "b": 4.022, "c": 9.989, "beta": 94.73}, "sites": [["As", "4i", 0.1175, 0, 0.4386], ["As", "4i", 0.2951, 0, 0.8586], ["Te", "4i", 0.1283, 0, 0.9679], ["Te", "4i", 0.2785, 0, 0.3361], ["Te", "4i", 0.4653, 0, 0.7121]], "starting_structure": "a measured one from the Crystallography Open Database"}, "defect_in_r²SCAN+rVV10": {"supercell_vectors_Å": [[-0.856, 0.0, 9.952], [7.307, -10.054, 0.024], [7.307, 10.054, 0.024]], "the_16_nearest_atoms_from_the_guest_by_charge_Å": {"+1, not settled": [["As", 2.3, -0.03, 1.13], ["Te", -1.16, -0.03, 2.36], ["Te", 0.58, 2.24, -1.34], ["Te", 0.6, -2.28, -1.29], ["Te", -1.39, -0.03, -3.42], ["Te", -3.14, 1.94, -0.41], ["Te", -3.14, -2.02, -0.38], ["As", 0.04, 2.03, 3.63], ["As", 0.06, -2.12, 3.65], ["Te", 2.56, 2.07, 2.75], ["Te", 2.58, -2.15, 2.74], ["As", 3.19, 2.06, -2.18], ["As", 3.2, -2.13, -2.15], ["As", 1.59, 4.07, 0.6], ["Te", 4.42, -0.06, -0.36], ["As", 1.56, -4.15, 0.59]], "-1, not settled": [["As", -2.4, -0.05, -0.73], ["Te", 1.67, -0.08, -1.99], ["Te", 0.01, 2.04, 1.81], ["Te", 0.03, -2.14, 1.75], ["As", 2.44, 1.94, 0.76], ["As", 2.48, -2.09, 0.77], ["As", 0.99, -0.07, 3.56], ["Te", -2.38, 2.03, -2.37], ["Te", -2.36, -2.15, -2.34], ["As", 0.44, 1.85, -3.54], ["As", 0.42, -1.98, -3.53], ["Te", 3.56, -0.06, 2.16], ["As", -1.25, 3.92, -0.78], ["As", -1.23, -4.07, -0.76], ["Te", 1.24, 3.88, -1.59], ["Te", 1.24, -4.02, -1.61]]}}}, "notes": {"on all the methods": ["Charges from +4 to −1 were calculated, in a supercell of 50 atoms whose images lie 10.0 Å apart. There, at one mean-value k-point, away from Γ, VASP relaxed 217 defect structures with PBEsol, and then, with r²SCAN+rVV10, the best at each charge that the defect held. A relaxation stops, often at its first step in the second functional, once it is predicted to gain under 4 meV more in the first or 8 meV in the second (16 after its first step), and that gain is counted. One that runs out of steps may have up to 50 meV left. The size correction (after Kumagai and Oba) uses a static permittivity of 21 to 140 by axis. Of the structures in PBEsol, 144 began from random places, at charges of +4, +3, +2, +1, 0 and −1, and 75 of these came to no usable end. An earlier best structure at each such charge was also relaxed further in PBEsol, towards a tolerance of 0.2 meV. Where PBEsol left other forms near the best there, the lowest few were relaxed in r²SCAN+rVV10 too. Last, 13 in PBEsol began from the best structure of a nearby charge. That stage, with its finds carried to nearby charges, lowered the first supercell's own state by 0.08 eV at +1 and 0.32 eV at −1. Since the first supercell's size can decide between close structures, ten more of them, at charges of +3, +2, +1, 0 and −1, were relaxed in r²SCAN+rVV10 in a larger one too. So were two that came of relaxing a winner's structure at a nearby charge in the first supercell, at charges of +1 and 0. For the charge −1 such a structure lies 0.22 eV (28% of HSE06's gap) below the earlier choice there, and 0.22 eV above it in the first supercell. It takes that one's place in both cells. A structure that was replaced didn't go on to the hybrids, in which it could be the lower.", "Only its likeliest places and some random ones were calculated, so a lower one may have been missed.", "A guest that takes a host atom's site, and leaves that atom between the others, can count as this defect too, but the search often misses such forms. The values aren't compared with those of the two as separate defects, which may cost less.", "Only the nearest neighbours are listed, so longer bonds may be left out.", "Every value leaves out spin–orbit coupling, which in r²SCAN+rVV10 narrows the host's gap by 0.14 eV (26%). It is strong in the 5d shell of Au, so any level or spin that involves that shell is less sure.", "The host was relaxed with its symmetry kept. On a coarser k-mesh that both codes took, VASP's gap with the supercell's PAW files differs from our DFT code's in HSE06 by −0.042 eV (−5.5%), and in DD-RSH-CAM by −0.019 eV (−3.1%). The conduction-band bottom is set by our DFT code's gap, so depths below it from VASP's cells would change by as much against VASP's own.", "DD-RSH-CAM's share of exact exchange comes from the electronic permittivity in r²SCAN, and wasn't made self-consistent. Fitted to the screening in the random-phase approximation on r²SCAN's bands, its inverse range is 1.20 Å⁻¹.", "The search can still miss a lower structure. In 91 settled defects of a random sample, twelve further random starting structures at each charge that they held lowered the least energy at some Fermi level by over 0.1 eV in 11, in r²SCAN's first supercell. The median of those falls was 0.4 eV (17% of the gap), and the largest 1.9 eV. Counting unstable charges too, 27 of 424 states fell by over 0.1 eV. This record's search had one more round than was tested there, and how often that still misses a structure wasn't measured.", "At a charge of +1 and −1, the search's last stage replaced its earlier state, for a gain of under 0.5 eV. That earlier state could still be the lower in a larger supercell or a hybrid.", "To scale any error here, 0.1 eV is 13% of this crystal's gap in HSE06. The tests and other runs of ours that the methods' notes cite mostly used earlier builds of the programs."], "on r²SCAN+rVV10": ["Aligned by the mean electrostatic potential, HSE06's valence-band top lies 0.15 eV below r²SCAN+rVV10's, and its conduction-band bottom 0.09 eV above r²SCAN+rVV10's, whose gap is 0.52 eV with the supercell's settings. Unless it is said below, a deep level stays put while those edges move, so its depth changes by that edge's shift.", "With r²SCAN+rVV10, VASP also relaxed the states that are stable or nearly so in a larger supercell, of 100 atoms whose images lie 14.6 Å apart, and corrected them likewise. That changed their energies by +0.31 eV at +4, +0.30 eV at +3, +0.18 eV at +2, +0.19 eV at +1, +0.27 eV at 0 and +0.04 eV at −1. In that cell they and the perfect crystal were last relaxed with four k-points in place of one, which by itself changed their energies by up to 0.04 eV, except that a state with a trapped or a widely spread carrier kept one, and takes that change from a state without it. The results include those changes, while the structures and the relaxation that follows a capture are the first cell's. Any other charge takes the change of the nearest one that was repeated, or of that one's earlier structure where the larger cell chose another. Counting from the valence-band top, and with the structures that the larger cell chose, the first cell alone gave (+1/−1) at 0.62 eV. Not all of that is settled. A still larger cell might move the formation energy by up to as much again, either way.", "At a charge of +3 it or the atoms near it can rearrange, but the best such structure that was found misses being stable by 0.13 eV where it comes nearest: it has 1 As at 2.57 Å and 4 Te at 2.62 to 3.06 Å, and one Te atom has moved 1.1 Å away from it, and two Te have formed a bond of 2.78 Å.", "The following capture's numbers are only for information, and aren't settled, since the energy of one of its two charges isn't. At a charge of 0 the defect can capture an electron from the conduction-band bottom, which frees 0.42 eV. Its luminescence isn't settled, since with the atoms held the charge of −1 came out below its relaxed state, so these numbers are only for information. The relaxation is −0.06 eV within the cell, and −0.03 eV with the correction for its size, which would put the emission's peak at 0.45 eV. This capture is at the level (0/−1), 0.34 eV above the valence-band top and 0.42 eV below the conduction-band bottom. That isn't among the levels above, since the state at a charge of 0 misses being stable by 0.21 eV where it comes nearest. In that state, with one unpaired electron and 51% of the atoms' spin on one As, three Te and one Au, it has 2 As at 2.48 to 3.01 Å and 3 Te at 2.69 to 2.87 Å, and one As atom has moved 1.0 Å away from it.", "At a charge of +3, +1 and −1 at least one starting structure didn't settle, or moved atoms too far out for this cell, and is left out. Where Au has a partly filled d or f shell, its levels are less sure, since r²SCAN misplaces such a shell.", "At a charge of −1 the search missed a lower structure, that of the next charge, so its energy and levels aren't settled. That charge may be the lowest in mid-gap, so the energy there isn't settled.", "These numbers aren't settled, and are only for information. The charges that came out stable are +1 and −1. With the Fermi level at the valence-band top, the formation energy came out at 1.52 eV at a charge of −1. Counted from the valence-band top, the runs put the level (+1/−1) at 0.55 eV. In mid-gap the formation energy came out at 0.80 eV.", "At a charge of +4 and +2, where it isn't stable, the last carriers may be the band's own, which only so small a cell holds near the defect.", "The formation energies count from the elements at 0 K, and not from a real growth, since a compound that limits that is held out so that predictions can be checked on it. So they don't tell how readily the defect forms, and may be below zero."], "on HSE06": ["Our DFT code then relaxed the perfect cell and seven of the defect's structures in HSE06, on the same lattice but without dispersion forces. The perfect cell's atoms moved by up to 0.03 Å, which gained 0.08 eV, and the defect's structures were given the same moves beforehand. The valence-band top and the gap of 0.73 eV are HSE06's by our DFT code for the crystal's own cell, whose atoms were relaxed likewise, but on a k-mesh and with its symmetry kept. That narrowed the gap by 0.03 eV.", "The study in r²SCAN has these doubts. At a charge of −1 the search missed a lower structure, that of the next charge, so its energy and levels aren't settled. That charge may be the lowest in mid-gap, so the energy there isn't settled. The hybrid started only from its structures and what those became in the other hybrid, so a level beside a charge of −1 isn't settled here either.", "At each structure's end our DFT code searched for a lower electronic state, with the net spin free. The atoms were held in that search, so it can miss a state that is lower only once they have moved. For the states that count it found none more than 0.03 eV lower.", "At a charge of +3 the defect was also relaxed from the structure and spin that it has in DD-RSH-CAM, which gave no clearly lower state that it holds tightly.", "With r²SCAN+rVV10, VASP also relaxed the states that are stable or nearly so in a larger supercell, of 100 atoms whose images lie 14.6 Å apart, and corrected them likewise. That changed their energies by +0.31 eV at +4, +0.30 eV at +3, +0.18 eV at +2, +0.19 eV at +1, +0.27 eV at 0 and +0.04 eV at −1. In that cell they and the perfect crystal were last relaxed with four k-points in place of one, which by itself changed their energies by up to 0.04 eV, except that a state with a trapped or a widely spread carrier kept one, and takes that change from a state without it. HSE06 wasn't run in that cell, and its energies at those charges are given the same changes. Any other charge takes the change of the nearest one that was repeated, or of that one's earlier structure where the larger cell chose another.", "As the Fermi level rises through the gap, the defect's charge seems to go from +1 to −1. (+1/−1) isn't settled, and came out 0.54 eV above the valence-band top and 0.19 eV below the conduction-band bottom. It takes more than one electron at once (negative U), and there the charge 0 lies 0.19 eV higher by a hydrogen-like estimate.", "Counting from the valence-band top, the study from r²SCAN+rVV10's energies, in HSE06's gap of 0.76 eV on r²SCAN's structure, has (+1/−1) at 0.55 eV. Not all of that study's levels are settled.", "At a charge of +3 it can rearrange, but the best such structure that was found misses being stable by 0.11 eV where it comes nearest: it has 1 As at 2.57 Å and 3 Te at 2.62 to 2.73 Å, and one Te atom has moved 1.1 Å away from it, and two Te have formed a bond of 2.75 Å.", "The defect's own relaxation in HSE06 gained 0.07 eV at +4, 0.10 eV at +3, 0.04 eV at +2, 0.03 eV at +1, 0.03 eV at 0 and 0.04 eV at −1.", "At a charge of +3, +1 and −1 at least one starting structure didn't settle, or moved atoms too far out for this cell, and is left out. Where Au has a partly filled d or f shell, its levels are less sure, since its starting structures and spins come from semilocal functionals, and a hybrid too can misplace such a shell."], "on DD-RSH-CAM": ["Our DFT code then relaxed the perfect cell and seven of the defect's structures in DD-RSH-CAM, on the same lattice but without dispersion forces. The perfect cell's atoms moved by up to 0.02 Å, which gained 0.01 eV, and the defect's structures were given the same moves beforehand. The valence-band top and the gap of 0.60 eV are DD-RSH-CAM's by our DFT code for the crystal's own cell, whose atoms were relaxed likewise, but on a k-mesh and with its symmetry kept. That hardly changed the gap. DD-RSH-CAM's share of exact exchange falls from 100% at short range to 3% at long range, which is the inverse of the crystal's electronic permittivity, and is half way between at 0.4 Å.", "The study in r²SCAN has these doubts. At a charge of −1 the search missed a lower structure, that of the next charge, so its energy and levels aren't settled. That charge may be the lowest in mid-gap, so the energy there isn't settled. The hybrid started only from its structures and what those became in the other hybrid, so a level beside a charge of −1 isn't settled here either.", "At each structure's end our DFT code searched for a lower electronic state, with the net spin free. The atoms were held in that search, so it can miss a state that is lower only once they have moved. For the states that count it found none more than 0.03 eV lower.", "At a charge of +3 the defect was also relaxed from the structure and spin that it has in HSE06, which gave no clearly lower state that it holds tightly.", "With r²SCAN+rVV10, VASP also relaxed the states that are stable or nearly so in a larger supercell, of 100 atoms whose images lie 14.6 Å apart, and corrected them likewise. That changed their energies by +0.31 eV at +4, +0.30 eV at +3, +0.18 eV at +2, +0.19 eV at +1, +0.27 eV at 0 and +0.04 eV at −1. In that cell they and the perfect crystal were last relaxed with four k-points in place of one, which by itself changed their energies by up to 0.04 eV, except that a state with a trapped or a widely spread carrier kept one, and takes that change from a state without it. DD-RSH-CAM wasn't run in that cell, and its energies at those charges are given the same changes. Any other charge takes the change of the nearest one that was repeated, or of that one's earlier structure where the larger cell chose another.", "As the Fermi level rises through the gap, the defect's charge seems to go from +1 to −1. (+1/−1) isn't settled, and came out 0.41 eV above the valence-band top and 0.20 eV below the conduction-band bottom. It takes more than one electron at once (negative U), and there the charge 0 lies 0.20 eV higher by a hydrogen-like estimate.", "Counting from the valence-band top, the study from r²SCAN+rVV10's energies, in HSE06's gap of 0.8 eV, has (+1/−1) at 0.55 eV. That puts (+1/−1) 0.21 eV below HSE06's conduction-band bottom. Not all of that study's levels are settled.", "At a charge of +1, it has 1 As at 2.60 Å and 3 Te at 2.67 to 2.71 Å, and one As atom has moved 0.8 Å away from it.", "At a charge of +3 it can rearrange, but the best such structure that was found misses being stable by 0.27 eV where it comes nearest: it has 1 As at 2.60 Å and 4 Te at 2.65 to 3.12 Å, and one Te atom has moved 1.1 Å away from it, and two Te have formed a bond of 2.77 Å.", "The defect's own relaxation in DD-RSH-CAM gained 0.04 eV at +4, 0.04 eV at +3, 0.03 eV at +2, 0.04 eV at +1, 0.02 eV at 0 and 0.04 eV at −1.", "At a charge of +3, +1 and −1 at least one starting structure didn't settle, or moved atoms too far out for this cell, and is left out. Where Au has a partly filled d or f shell, its levels are less sure, since its starting structures and spins come from semilocal functionals, and a hybrid too can misplace such a shell."]}, "run_times": ["HSE06 single point, with a search for lower states, in our DFT code (50 atoms): 313 s on 8 vCPUs (AMD EPYC).", "HSE06 relaxation, with a search for lower states, in our DFT code, 9 runs (50 to 51 atoms): 403 to 2,321 s each on 8 vCPUs (AMD EPYC, Intel Xeon).", "HSE06 band edges of the host in our DFT code, 2 runs (10 atoms): 56 to 106 s each on 16 vCPUs (Intel Xeon).", "HSE06 relaxation of the host's own cell in our DFT code (10 atoms): 131 s on 8 vCPUs (Intel Xeon).", "DD-RSH-CAM single point, with a search for lower states, in our DFT code (50 atoms): 713 s on 8 vCPUs (Intel Xeon).", "DD-RSH-CAM relaxation, with a search for lower states, in our DFT code, 8 runs (50 to 51 atoms): 371 to 3,608 s each on 8 vCPUs (AMD EPYC, Intel Xeon).", "DD-RSH-CAM band edges of the host in our DFT code, 2 runs (10 atoms): 115 to 121 s each on 16 vCPUs (Intel Xeon).", "DD-RSH-CAM relaxation of the host's own cell in our DFT code (10 atoms): 118 s on 8 vCPUs (Intel Xeon).", "HSE06 single point of a reference in our DFT code (1 atoms): 9 s on 8 vCPUs (AMD EPYC).", "r²SCAN+rVV10 single point, with a search for lower states, in our DFT code, 3 runs (50 to 51 atoms): 84 to 123 s each on 8 vCPUs (AMD EPYC, Intel Xeon).", "r²SCAN+rVV10 single point of a reference in our DFT code (1 atoms): 5 s on 8 vCPUs (AMD EPYC)."]}